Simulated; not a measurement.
{"formula": "Mg3CrHf2N6", "space_group": "C2/m", "property": "orbital make-up of the electronic states", "method": {"name": "r²SCAN, with Löwdin's projections of the states", "program": "our DFT code", "known_error": "In our tests on 61 crystals, our DFT code and VASP agreed within 0.05 eV on a centre and 1 point on a share nine times in ten, but another choice of orbitals often changes a share by 10 to 60% of itself, and typically moves a centre by 0.1 eV, or by 0.3 for an early metal's d and 0.7 for a metal's p."}, "notes": ["Our DFT code projects the states on free atoms' orbitals, made orthogonal by Löwdin's method, and our own script averages over energy, so counts and shares are approximate.", "A shell's centre is the mean energy of the middle 80% of its filled states, over all its element's atoms, and its marks are the means around their 10% and 90% points. Its count includes its share of the bonds, so a formally empty shell has one too.", "What a shell has below the lowest energy that is counted, as in the 2s bands of N, O and F, is left out, so its count can be short.", "Energies are from the Fermi level, and states are counted down to −12 eV. A shell may have gaps between its marks, so its centre is a mean and needn't be a level. Weight in a distant band can pull a mark far out, and the centre too.", "Densities of states are of both spins, and are converged to about 5%, except beside narrow peaks and in dips. Those at the Fermi level are averaged over about 0.1 eV, so beside a steep edge they take in its tail.", "The rest of the states lies in shells that aren't named, such as most elements' outer s, or in no orbital, as between the atoms. Most metals' empty p shells aren't projected on, so their neighbours' counts and shares take in part of that weight.", "These states are calculated without spin–orbit coupling, which would split Hf 5d.", "The remaining notes are on the crystal's structure and ground state.", "r²SCAN can give a metal moments that are too large, or that the real one lacks, and can choose the wrong order."], "caution": "The crystal's structure or ground state is in some doubt; see the notes after the results.", "values": {"filled_shells": {"Cr 3d": {"electrons_per_atom": 4.3, "centre_eV": -2.45, "lower_mark_eV": -4.8, "upper_mark_eV": -0.3}, "Hf 5d": {"electrons_per_atom": 2.1, "centre_eV": -3.61, "lower_mark_eV": -5.4, "upper_mark_eV": -1.7}, "N 2p": {"electrons_per_atom": 4.5, "centre_eV": -2.81, "lower_mark_eV": -5.0, "upper_mark_eV": -0.9}}, "states_at_the_fermi_level_per_eV_per_atom": 0.27, "mean_states_per_eV_per_atom_in_ranges_from_the_fermi_level": {"−1.5 to 0 eV": 0.46, "−0.3 to 0 eV": 0.3, "0 to 0.3 eV": 0.26, "0 to 1.5 eV": 0.056}, "shares_at_the_fermi_level_percent": {"N 2p": 51, "Cr 3d": 41, "Hf 5d": 3, "the rest": 5}, "states_at_the_fermi_level_per_eV_per_atom_of_its_element": {"Cr 3d": 1.31, "Hf 5d": 0.042, "N 2p": 0.27}}, "structure": {"cell": {"a": 13.533, "b": 3.12, "c": 6.197, "beta": 103.72}, "sites": [["Mg", "2a", 0, 0, 0], ["Mg", "4i", 0.3376, 0, 0.6679], ["Cr", "2c", 0, 0, 0.5], ["Hf", "4i", 0.3369, 0, 0.1768], ["N", "4i", 0.1595, 0, 0.5822], ["N", "4i", 0.1676, 0, 0.0769], ["N", "4i", 0.4987, 0, 0.2715]], "relaxed_in": "r²SCAN", "starting_structure": "a calculated one from the Alexandria database"}, "ground_state": {"method": "r²SCAN", "program": "our DFT code", "energy_above_hull_meV_per_atom": 62, "magnetic_order": "ferromagnetic", "kind_of_order_is_decided_in_this_method": false}, "notes_on_the_results": {"notes": ["Within 1.5 eV of the Fermi level the density of states, per eV and atom and averaged over about 0.1 eV, is highest (0.72) at −1.35 eV. Unaveraged, it is under 0.002, as in a gap or a very light band, from about +0.42 to +1.32 eV.", "The remaining notes are on the crystal's structure and ground state.", "The magnetic order is undecided, since the lowest states are too close to rank with confidence.", "The ground state's Fermi level lies about 0.4 eV below a gap of about 0.9 eV, with 1 hole between them for every 12 atoms.", "Without a U, r²SCAN may turn an insulating nitride with moments into a metal: in our tests HSE06 opened a gap of over 0.3 eV in 12 of 40 such metals."]}, "run_times": {"this_property": ["Our DFT code, r²SCAN single point with density of states (12 atoms, 864 k-points, 5,324-point k-mesh for the density of states, spin-polarised): 2.4 min on 16 vCPUs (AMD EPYC)."]}}